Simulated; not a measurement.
{"formula": "Sr2FeZrO6", "space_group": "P4/mmm", "property": "band gap", "method": {"name": "HSE06, without phonons or spin–orbit coupling", "program": "dft", "known_error": "In our tests HSE06 and r²SCAN disagreed on which magnets are half-metals, as on Co₂MnSi and Co₂FeSi, and we have no test of one spin's gap against measurement."}, "notes": ["HSE06 exaggerates a metal's splitting of the spins, and can make a half-metal of one that really has no such gap, or no moments.", "The calculation keeps the crystal's symmetry, so it could miss a gap that needs orbitals or charges to order, or atoms to pair.", "The remaining notes are on the crystal's structure and ground state.", "r²SCAN+U can choose the wrong magnetic order, or give one to a crystal that really has none."], "caution": "The crystal's structure or ground state is in some doubt; see the notes after the results.", "structure": {"cell": {"a": 4.054, "c": 7.864}, "sites": [["Sr", "2g", 0, 0, 0.2309], ["Fe", "1c", 0.5, 0.5, 0], ["Zr", "1d", 0.5, 0.5, 0.5], ["O", "2e", 0, 0.5, 0.5], ["O", "2f", 0, 0.5, 0], ["O", "2h", 0.5, 0.5, 0.2343]], "relaxed_in": "r²SCAN+U (U = 2.5 eV on Fe)", "starting_structure": "a calculated one from the Alexandria database"}, "values": {"band_gap_eV": 0.0, "gap_of_one_spin_eV": 2.23, "sizes_of_the_largest_moments_within_atomic_spheres_μB": {"Fe": 3.44}}, "ground_state": {"method": "r²SCAN+U", "program": "dft", "energy_above_hull_meV_per_atom": 52, "band_gap_eV": 0.0, "magnetic_order": "ferromagnetic"}, "notes_on_the_results": {"notes": ["It is a half-metal in HSE06: the minority spin has a gap of 2.23 eV, with the Fermi level about 1.0 eV above the gap's lower edge.", "In r²SCAN+U it is a half-metal too.", "The remaining notes are on the crystal's structure and ground state.", "The Fe ions lie on a symmetry axis and, by a rough count from the net moment, may have their d level partly filled, and no run started from a Jahn–Teller distortion that alternates from ion to ion. So r²SCAN+U could have missed a gap that needs such a distortion, or an order of the orbitals or charges.", "The crystal comes out as a metal with its U, which suits insulators: a U favours moments, and an order of charges or orbitals that would open a gap can be missed."]}, "run_times": {"this_property": ["HSE06 single point with band energies, 2 runs (10 atoms, 128 k-points, bands at 3 k-points, spin-polarised): 27 to 33 s each on 16 vCPUs (AMD EPYC).", "PBEsol+U single point, 2 runs (10 atoms, 18 k-points, spin-polarised): 6 to 8 s each on 4 vCPUs (AMD EPYC).", "PBEsol+U search for the lowest filling of the orbitals (10 atoms, 18 k-points, spin-polarised, light settings): 5 s on 4 vCPUs (AMD EPYC).", "Together these used 17 vCPU-minutes."]}}